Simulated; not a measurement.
{"formula": "C6H18Cl4CoN2", "space_group": "P-1", "property": "refractive index and optical absorption", "method": {"name": "r²SCAN+rVV10 by independent particles, moved to HSE06's gap, without excitons, local fields, phonons or spin–orbit coupling", "program": "dft", "known_error": "We have no test on magnets, and in our tests on 54 other crystals with direct gaps over 1.2 eV, it missed the refractive index measured below the gap by 3% on average."}, "notes": ["The onsets share the error of HSE06's gap. In our tests on 44 magnetic insulators of 3d metals, HSE06 missed the measured gap, mostly an edge of absorption, by 0.7 eV on average, and was usually too wide.", "Coordinates of k are in the reciprocal axes of the conventional cell.", "The remaining notes are on the crystal's structure and ground state.", "Without a U, the gap in r²SCAN+rVV10 of a compound with moments on an open d shell can be several times too narrow.", "r²SCAN+rVV10 can choose the wrong magnetic order, or give one to a crystal that really has none."], "caution": "Some of these results are doubtful; see the notes after them.", "structure": {"cell": {"a": 7.214, "b": 9.714, "c": 9.579, "alpha": 77.96, "beta": 92.63, "gamma": 91.63}, "sites": [["N", "2i", 0.2271, 0.1222, 0.1005], ["N", "2i", 0.2903, 0.7773, 0.4917], ["H", "2i", 0.0376, 0.361, 0.4557], ["H", "2i", 0.0619, 0.528, 0.3456], ["H", "2i", 0.113, 0.1257, 0.1606], ["H", "2i", 0.1861, 0.7984, 0.4133], ["H", "2i", 0.1523, 0.3957, 0.0968], ["H", "2i", 0.2308, 0.5631, 0.721], ["H", "2i", 0.1773, 0.1282, -0.0029], ["H", "2i", 0.2449, 0.8018, 0.5844], ["H", "2i", 0.2323, 0.3796, 0.9301], ["H", "2i", 0.2728, 0.4245, 0.6355], ["H", "2i", 0.2905, 0.0265, 0.1352], ["H", "2i", 0.3996, 0.8439, 0.458], ["H", "2i", 0.3517, 0.6006, 0.4121], ["H", "2i", 0.3416, 0.601, 0.0053], ["H", "2i", 0.3982, 0.2334, 0.2212], ["H", "2i", 0.4902, 0.6252, 0.5621], ["H", "2i", 0.4601, 0.5028, 0.155], ["H", "2i", 0.483, 0.2195, 0.0545], ["Co", "2i", 0.234, 0.0656, 0.7067], ["C", "2i", 0.0166, 0.5319, 0.5659], ["C", "2i", 0.2201, 0.5318, 0.6176], ["C", "2i", 0.2769, 0.3807, 0.0408], ["C", "2i", 0.3483, 0.6275, 0.517], ["C", "2i", 0.3609, 0.2402, 0.1085], ["C", "2i", 0.4147, 0.5024, 0.044], ["Cl", "2i", -0.0001, 0.8208, 0.2185], ["Cl", "2i", 0.1777, 0.8333, 0.793], ["Cl", "2i", 0.262, 0.1118, 0.4688], ["Cl", "2i", 0.4969, 0.1412, 0.8042]], "relaxed_in": "r²SCAN+rVV10", "starting_structure": "a measured one from the Crystallography Open Database"}, "values": {"refractive_index_at_long_wavelengths": 1.57, "electronic_permittivity": 2.45, "refractive_index_at_589_nm": 1.58, "refractive_index_at_589_nm_by_polarisation": {"nearly perpendicular to the ac plane": 1.57, "at 21° from a": 1.58, "at 23° from c": 1.59}, "birefringence_at_long_wavelengths": 0.014, "birefringence_at_589_nm": 0.015, "abbe_number": 64, "onset_of_direct_absorption_at_1_per_μm_eV": 4.77, "onset_above_band_gap_eV": 0.0, "onset_of_direct_absorption_at_10_per_μm_eV": 6.74, "direct_absorption_at_589_nm_per_μm": 0, "efficiency_of_an_ideal_solar_cell_0.5_μm_thick_by_direct_absorption_percent": 0.0}, "ground_state": {"method": "r²SCAN+rVV10", "program": "dft", "energy_above_hull_meV_per_atom": 49, "magnetic_order": "ferromagnetic", "kind_of_order_is_decided_in_this_method": false}, "notes_on_the_results": {"notes": ["Every transition is moved up by 2.56 eV, which makes the least direct gap 4.77 eV, as in HSE06. That is also its band gap.", "The transition across r²SCAN+rVV10's least direct gap, at the zone-boundary point k = (0.5, 0, 0), is weak: its Kane energy 2|p|²/m is 0.01 eV, as a mean over polarisations. Several states lie at each end, and the Kane energy is summed over those at one end. No transition at that point up to 3.0 eV higher has a mean Kane energy of 1 eV.", "The polarisations' onsets lie close together: their spread, from where one reaches 1 per μm to where all do, is 0.08 eV.", "Up to 12 eV, the mean ε₂, smoothed by 0.1 eV, has peaks of 0.74 at 6.9 eV, 0.72 at 8.0 eV and 1.0 at 9.1 eV.", "The shift exceeds the gap that it corrects, so the strength of the absorption near the edge is uncertain. Where that absorption is strong, the index is uncertain too, even at long wavelengths. In a magnet one shift for all transitions is crude, and those within an ion's own shell, which colour many such crystals, are missing.", "The remaining notes are on the crystal's structure and ground state.", "Its volume ends 6% smaller than in the measured structure from which it began. The calculation leaves out thermal and zero-point expansion.", "The magnetic order is undecided, since the lowest states are too close to rank with confidence."]}, "run_times": {"this_property": ["HSE06 single point with band energies (62 atoms, 12 k-points, bands at 7 k-points, spin-polarised): 89 s on 32 vCPUs (Intel Xeon).", "r²SCAN+rVV10 single point with independent-particle optics (62 atoms, 64 k-points, 265 bands, k·p interpolation between the k-points, spin-polarised): 3.0 min on 16 vCPUs (Intel Xeon).", "r²SCAN+rVV10 single point with independent-particle optics (62 atoms, 64 k-points, 1 k-point for the optics, 92 empty bands, spin-polarised): 2.6 min on 16 vCPUs (AMD EPYC).", "Together these used 2.3 vCPU-hours."]}}